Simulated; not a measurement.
{"formula": "Y(CO3)2", "space_group": "I-42d", "property": "vacancy", "of": {"defect": "Y vacancy", "charge": 0}, "method": {"name": "r²SCAN supercell, relaxed in a fixed cell", "program": "dft", "known_error": "In 25 pure metals the vacancy's energy was 0.3 eV from the measured one on average and up to 1.1 eV off; no alloy or metallic compound was checked, and of magnetic compounds only two oxides, whose O vacancies were 0.3 and 0.9 eV too high."}, "notes": ["The remaining notes are on the crystal's structure and ground state.", "r²SCAN can give a metal moments that are too large, or that the real one lacks, and can choose the wrong order."], "caution": "The crystal's structure or ground state is in some doubt; see the notes after the results.", "values": {"formation_energy_with_its_atom_put_in_its_element_eV": null, "element_as": null, "change_of_net_moment_muB": null}, "structure": {"cell": {"a": 7.811, "c": 6.809}, "sites": [["Y", "4a", 0, 0, 0], ["C", "8d", 0.3127, 0.25, 0.125], ["O", "8d", 0.1482, 0.25, 0.125], ["O", "16e", 0.1058, 0.1436, 0.7291]], "relaxed_in": "r²SCAN", "starting_structure": "a calculated one from the Alexandria database"}, "ground_state": {"method": "r²SCAN", "program": "dft", "energy_above_hull_meV_per_atom": 128, "magnetic_order": "ferromagnetic", "kind_of_order_is_decided_in_this_method": false}, "notes_on_the_results": {"notes": ["Its energy isn't settled. Of the 23 atoms over 5.2 Å away, it moves 1 by more than the 0.5 Å that is allowed. The largest such move is O's 0.66 Å, so the supercell may be too small for it, or the crystal unstable. The crystal itself has a lower form, into which the defect lets it relax. With the atom put back, the supercell of 72 atoms relaxes to 9 meV per atom under the crystal, or 0.67 eV in all. There O has moved furthest, by 0.67 Å, and to within 0.1 Å the space group is P1. In a metal, so small a gain may come from the sampling of k-points. In a supercell of 72 atoms that repeats every 10.4 Å, the calculation gave 12.06 eV for the vacancy, against hcp Y (space group P6_3/mmc, ferromagnetic in r²SCAN, unlike the real metal; the moments lower that metal by about 40 meV per Y atom). The vacancy is set against the supercell relaxed without it, which lies 0.67 eV under the undistorted crystal. The cell's net moment changed by −1.01 μB. A lone vacancy's energy in this crystal may be very different, so nothing here counts as a value. A learned potential (PET-OMat) gave DFT its first guess.", "The remaining notes are on the crystal's structure and ground state.", "The magnetic order is undecided, since a rougher run with opposed spins, which are slight within the atomic spheres, ended near or below parallel spins and wasn't followed up.", "The crystal's carriers and moments are those of holes in its anions' p bands. A functional without exact exchange spreads such holes too far, and so can a hybrid on the same symmetric structure. A real crystal would probably trap them, on single anions or in bonds between two, and not be a magnetic metal."]}, "run_times": {"this_property": ["The learned potential PET-OMat, relaxations of a supercell with a vacancy (71 atoms, 1 defect position): 4.2 min on 16 vCPUs (AMD EPYC).", "r²SCAN relaxation in a fixed cell, 3 runs (3×3×3 k-mesh, spin-polarised): from 58 s (71 atoms, 9 steps) to 6.8 min (71 atoms, 15 steps) on 16 vCPUs, summing to 12 min.", "r²SCAN single point, 4 runs (spin-polarised): from 23 s (18 atoms, 768 k-points) to 7.6 min (71 atoms, 192 k-points) on 16 vCPUs, summing to 16 min.", "r²SCAN single point (18 atoms, 108 k-points, spin-polarised): 19 s on 4 vCPUs (Intel Xeon).", "Together these used 8.8 vCPU-hours.", "Its runs, timed or not, include those on the perfect crystal, but not any shared ones behind its element's energy."]}}